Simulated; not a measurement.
{"formula": "WFe2P12", "space_group": "Pbcn", "property": "relaxed structure and formation energy", "method": {"name": "r²SCAN", "program": "dft", "known_error": "On compounds other than oxides and halides in our tests, it missed measured formation enthalpies by 0.06 eV per atom and volumes by 1.6% on average. Its competing phases and elements may have used any of our builds. Put on one zero, their energies agreed within 0.13 meV per atom in nine of ten, but about one magnetic run in fifty ended in another state."}, "notes": ["A learned potential took the relaxation's first steps, and DFT finished it. No distortion of lower symmetry was looked for, except any that an order of spins or orbitals brings, so the crystal may be unstable against one.", "The values with spin–orbit coupling rest on a further run, with no atom moved. All the others leave it out.", "The hull is built from a list of measured and predicted phases of these elements, in the same method. Most of those were relaxed by a learned potential and then loosely by DFT, which in a few left the potential's cell as it was.", "In our tests the cohesive energies of 22 transition metals missed by 0.4 eV per atom on average, and a compound carries its elements' errors in proportion.", "A label such as P1 counts that element's sites, in the structure's order.", "The formation energy is relative to bcc W, ferromagnetic bcc Fe and black P (measured enthalpies usually start from red P or else from white P, which lies higher).", "Our list of phases has no other structure of this formula, so none was compared.", "r²SCAN puts the magnetic metals Cr, Fe and Co too low in energy beside many of their compounds, so one that has been made can seem unstable, most of all where that element is among its competing phases. In our tests, the formation energies of CoSb, Co₂P, Zr₂Co, HfCo₂, FeGe, FeSi and Cr₃Si lay about 0.1 to 0.2 eV per atom above measured ones, but those of Pt's alloys with Cr or Fe (CrPt₃, FePt, FePt₃ and Fe₃Pt) lay about as far below."], "caution": "Some of these results are doubtful; see the notes after them.", "values": {"formation_energy_eV_per_atom": -0.339, "energy_above_hull_meV_per_atom": 0, "cohesive_energy_eV_per_atom": 4.2, "band_gap_eV": 0.0, "states_at_fermi_level_per_eV_per_atom": 0.04, "unenhanced_sommerfeld_coefficient_mJ_per_K2_per_mol_of_atoms": 0.09, "density_g_per_cm3": 5.13, "volume_Å3_per_atom": 14.41, "magnetic_order": "none", "formation_energy_with_spin_orbit_eV_per_atom": -0.335, "band_gap_with_spin_orbit_eV": 0.0, "states_at_fermi_level_with_spin_orbit_per_eV_per_atom": 0.04, "dimensions_of_bonding": 3, "is_polar": false, "nearest_neighbours_Å": {"Fe–P": 2.15, "P–P": 2.23, "W–P": 2.48}, "neighbours": {"W": "8 P (2 at 2.48, 2 at 2.54 and 4 at 2.56 Å) [WP₈ square antiprism]", "Fe": "6 P at 2.15 to 2.25 Å [FeP₆ octahedron, angles 81 to 97°]", "P1, P2 and P3": "1 Fe at 2.23 to 2.25 Å, 2 P at 2.23 to 2.27 Å and 1 W at 2.54 to 2.56 Å", "P4": "3 P (1 at 2.24, 1 at 2.25 and 1 at 2.26 Å) and 1 W at 2.48 Å", "P5": "1 Fe at 2.15 Å and 3 P (1 at 2.23, 1 at 2.25 and 1 at 2.26 Å)", "P6": "2 Fe at 2.21 and 2.24 Å and 2 P at 2.24 and 2.25 Å"}, "shortest_distances_of_other_pairs_Å": {"Fe–Fe": 3.94}, "lowest_mixture_of_other_formulas": [{"formula": "FeP4", "space_group": "C2/c", "share_of_atoms": 0.667, "formation_energy_eV_per_atom": -0.353, "structure_is_from": "the Materials Project"}, {"formula": "WP4", "space_group": "C2/c", "share_of_atoms": 0.333, "formation_energy_eV_per_atom": -0.294, "structure_is_by_analogy": true}], "energy_above_that_mixture_meV_per_atom": -6}, "structure": {"cell": {"a": 13.729, "b": 5.677, "c": 11.093}, "sites": [["W", "4c", 0, 0.0999, 0.25], ["Fe", "8d", 0.1505, 0.396, 0.5416], ["P", "8d", 0.0081, 0.246, 0.6016], ["P", "8d", 0.0872, 0.4375, 0.3556], ["P", "8d", 0.0916, 0.2353, 0.0611], ["P", "8d", 0.1685, 0.017, 0.8046], ["P", "8d", 0.1894, 0.3812, 0.7293], ["P", "8d", 0.2024, 0.0312, 0.5003]], "relaxed_in": "r²SCAN", "before_relaxation": {"source": "a calculated one from the Materials Project", "space_group": "Pbcn", "cell": {"a": 13.76, "b": 5.686, "c": 11.122}, "sites": [["W", "4c", 0, 0.1006, 0.25], ["Fe", "8d", 0.1503, 0.3965, 0.541], ["P", "8d", 0.0085, 0.2438, 0.602], ["P", "8d", 0.0868, 0.4378, 0.3556], ["P", "8d", 0.0915, 0.2351, 0.0612], ["P", "8d", 0.1679, 0.0168, 0.8044], ["P", "8d", 0.1894, 0.3809, 0.7286], ["P", "8d", 0.2028, 0.033, 0.5001]]}}, "notes_on_the_results": {"notes": ["The states at the Fermi level are averaged over about 0.1 eV. Its bands overlap so little that this average may be what gives it most of them, so they and the Sommerfeld coefficient are only rough.", "Through its 8 P, W shares corners with 6 Fe. Through its 6 P, Fe shares corners with 3 W and 2 Fe (Fe–P–Fe 125°).", "The relaxed crystal is itself among the listed phases, one from the Materials Project, and the Materials Project or the COD lists a sample in its space group.", "No lower state came from starting with parallel or opposed spins.", "It has no gap, as the valence and conduction bands overlap, by at least 0.03 eV.", "With spin–orbit coupling it has no gap, as the valence and conduction bands overlap by at least 0.04 eV. Without it there is none, as they overlap by at least 0.03 eV. The two overlaps come from different k-points, so a change in them needn't all be the coupling's.", "Its bands, in r²SCAN, touch or overlap only slightly, and that functional can close a real gap."]}, "run_times": {"relaxation_and_ground_state": ["The learned potential PET-OMat, first guess at the structure, which DFT may not use (60 atoms): 10 s on 4 vCPUs (AMD EPYC).", "r²SCAN single point, 9 runs (60 atoms): from 19 s (40 k-points, light settings) to 75 s (40 k-points, spin-polarised, light settings) on 16 vCPUs (AMD EPYC), summing to 7.8 min.", "r²SCAN relaxation (60 atoms, 60 k-points, 6 steps): 61 s on 16 vCPUs (AMD EPYC).", "r²SCAN single point with band energies, 2 runs (60 atoms, 60 k-points): 31 s (bands at 8 k-points) and 86 s (bands at 70 k-points) on 16 vCPUs (AMD EPYC).", "r²SCAN single point with density of states (60 atoms, 45 k-points, 360-point k-mesh for the density of states): 2.5 min on 16 vCPUs (AMD EPYC).", "r²SCAN+SOC single point with density of states (60 atoms, 45 k-points, 360-point k-mesh for the density of states): 74 min on 16 vCPUs (AMD EPYC).", "r²SCAN+SOC single point with band energies (60 atoms, 45 k-points, bands at 12 k-points): 1.7 min on 16 vCPUs (AMD EPYC).", "Together these used 24 vCPU-hours."]}}